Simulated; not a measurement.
{"formula": "Y2CrRuO7", "space_group": "Imma", "property": "a calculation that gave no result", "of": {"calculation": "magnetocrystalline anisotropy", "settings": {"functional": "r2SCAN", "self-consistent": false}}, "method": {"name": "magnetocrystalline anisotropy, for the crystal as relaxed in r²SCAN+U (U = 1 eV on Cr)", "program": "dft"}, "notes": ["The remaining notes are on the crystal's structure and ground state.", "r²SCAN+U can choose the wrong magnetic order, or give one to a crystal that really has none."], "caution": "The crystal's structure or ground state is in some doubt; see the notes after the results.", "structure": {"cell": {"a": 7.116, "b": 7.151, "c": 10.088}, "sites": [["Y", "4a", 0, 0, 0], ["Y", "4c", 0.25, 0.25, 0.25], ["Cr", "4d", 0.25, 0.25, 0.75], ["Ru", "4b", 0, 0, 0.5], ["O", "4e", 0, 0.25, 0.1268], ["O", "4e", 0, 0.25, 0.4184], ["O", "4e", 0, 0.25, 0.836], ["O", "16j", 0.2033, 0.0417, 0.6252]], "relaxed_in": "r²SCAN+U (U = 1 eV on Cr)", "starting_structure": "a guess, made by putting other elements into another crystal's structure, and relaxing or resizing it with learned potentials"}, "ground_state": {"method": "r²SCAN+U", "program": "dft", "energy_above_hull_meV_per_atom": 0, "magnetic_order": "ferrimagnetic"}, "notes_on_the_results": {"notes": ["The anisotropy is not settled, since the spins' response to spin–orbit coupling comes out unstable. An unstable response may be the method's fault, or the calculated collinear order may be no minimum.", "The remaining notes are on the crystal's structure and ground state.", "The crystal comes out as a metal with its U, which suits insulators: a U favours moments, and an order of charges or orbitals that would open a gap can be missed.", "The ground state leaves out spin–orbit coupling, which is strong on Ru, and can change or remove the moments, and with them the order and any gap."]}, "run_times": {"this_calculation": ["r²SCAN single point with force-theorem magnetic anisotropy, stopped by an error, 3 runs (22 atoms, 192 k-points, spin-polarised): 61 s to 2.3 min each on 16 vCPUs (AMD EPYC), summing to 4.9 min."]}}